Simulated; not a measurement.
{"material": "amorphous Ge₃₀Se₅₂Te₁₃S₅", "family": "infrared chalcogenide glasses", "design": {"base": "Se", "second": "Ge", "second_percent": 30, "third": "Te", "third_percent": 13, "fourth": "S", "fourth_percent": 5}, "nominal_atomic_percent": {"Ge": 30.0, "S": 5.0, "Se": 52.0, "Te": 13.0}, "method": "One cell of this glass, which learned potentials quenched from the melt and DFT then relaxed. One cell's values scatter about the glass's. The melts were cooled under a load, which was chosen to bring six trial glasses near their measured densities. So fast a quench leaves more disorder than a real glass has, and the composition may really crystallise or unmix. VASP then calculated the cells in r²SCAN+rVV10 at one k-point, without spin. A cell counts as relaxed if no force is over 0.15 eV/Å. A learned potential proposes how the ions follow a strain or a field, and directions in which it slides are pinned. That can leave one cell's modulus a fifth too high. The moduli are Voigt's averages, an upper bound. Neighbours are counted within 0.4 Å of the sum of their covalent radii but not across four-membered rings, and their means are over the atoms. The mean bond length averages each kind of bond's median. The formation energy is from the elements' crystals and molecules, whose runs had their own cutoff and k-meshes, with no correction. The electrons' responses are plain r²SCAN's. The spectrum is of independent electrons on a finer mesh, with the empty bands raised by HSE06's shift. Tauc's line is fitted where α is 100,000 to 400,000 per cm. The index is at 1550 nm, from that spectrum alone. The index leaves out the defects' absorption, below the Tauc gap or under 0.25 eV in r²SCAN. A nearly gapless cell's index can be a fifth from the others'.", "check_against_measurements": {"summary": "Against measurements on chalcogenide films and glasses, this method's mean error, and its root-mean-square error in a change, were: density 3% low and 4% (32 cases, and 1 with no value); Young's modulus 14% low and 20% (32 cases); index 7% high and 11% (18 cases); dielectric constant κ 4% high and 24% (8 cases, and 2 with no value); Tauc gap 22% low and 29% (27 cases). Over amorphous materials of all sorts, they were 1% high and 2% for 50 bond lengths, and 1% high and 13% for 53 coordination numbers. Between like materials the Tauc gap did no better than predicting no change. There were too few cases to judge dielectric constant κ. No formation energy or thermal conductivity was compared.", "properties": {"density": {"bar": "met", "least_change_taken_as_resolved": "10%"}, "Young's modulus": {"bar": "missed, with an error in a change of 20%, against a bar of 13% and 44% for predicting no change", "least_change_taken_as_resolved": "22%"}, "refractive index": {"bar": "missed, with an error in a change of 11%, against a bar of 3.5% and 22% for predicting no change", "least_change_taken_as_resolved": "13%"}, "mean bond length": {"bar": "missed, with an error in a change of 2.7% among films, against a bar of 2% and 22% for predicting no change", "least_change_taken_as_resolved": "4%"}, "mean coordination number": {"bar": "missed, with an error in a change of 13% (15% among films), against a bar of 10% and 69% for predicting no change", "least_change_taken_as_resolved": "17%"}}, "failed": {"Tauc gap, between like materials": "an error in a change of 29%, against a bar of 9% and 24% for predicting no change"}}, "atoms_in_the_cell": {"Ge": 30, "S": 5, "Se": 52, "Te": 13}, "density_g_per_cm3": 4.239, "youngs_modulus_gpa": 15.202, "mean_coordination": 2.6, "mean_bond_length_angstrom": 2.411, "formation_energy_ev_per_atom": -0.16, "static_dielectric_constant": 8.741, "refractive_index": 2.578, "tauc_gap_ev": 1.443, "bulk_modulus_gpa": 11.54, "shear_modulus_gpa": 5.936, "electronic_dielectric_constant": 6.446, "hse06_gap_between_levels_at_gamma_ev": 1.59, "failures": [], "structure_from_the_learned_potential": {"cubic_cell_side_angstrom": 14.58, "positions_angstrom": {"Ge": [[0.92, 4.131, 11.403], [1.677, 9.696, 13.056], [13.565, 10.654, 2.392], [9.907, 14.161, 13.392], [7.358, 8.744, 9.327], [5.191, 6.702, 1.281], [7.55, 9.405, 0.525], [7.846, 1.7, 1.552], [7.119, 12.947, 4.723], [12.966, 13.903, 0.352], [1.954, 12.547, 7.257], [13.423, 6.601, 7.072], [10.782, 6.525, 9.494], [9.311, 14.538, 6.02], [4.55, 0.428, 2.934], [8.278, 11.324, 11.753], [9.08, 7.945, 12.305], [3.098, 7.029, 12.66], [5.211, 4.432, 7.205], [11.863, 13.58, 8.263], [4.669, 7.718, 6.177], [13.992, 0.285, 6.601], [1.833, 13.455, 13.198], [1.868, 0.085, 4.293], [11.047, 8.95, 2.123], [5.041, 10.788, 6.726], [8.533, 5.465, 7.1], [5.885, 5.499, 3.982], [0.187, 11.653, 10.277], [3.323, 2.218, 12.838]], "S": [[6.667, 5.331, 8.558], [6.171, 3.723, 5.276], [7.072, 10.996, 5.875], [8.54, 7.499, 14.42], [1.816, 2.09, 11.194]], "Se": [[9.411, 13.056, 4.173], [9.048, 10.295, 2.111], [2.143, 12.809, 10.936], [2.406, 0.015, 1.997], [1.401, 7.616, 14.192], [3.601, 9.172, 11.775], [14.507, 1.433, 4.622], [5.356, 3.162, 11.957], [5.521, 2.27, 1.814], [10.784, 6.395, 11.895], [9.235, 7.948, 8.078], [10.255, 4.433, 8.735], [3.848, 1.071, 5.11], [12.591, 12.724, 10.355], [12.406, 1.353, 8.021], [6.691, 10.895, 13.458], [12.856, 12.821, 6.256], [8.398, 3.084, 14.229], [7.001, 7.478, 11.258], [11.986, 9.97, 4.043], [3.532, 9.63, 5.312], [13.722, 13.043, 2.446], [9.527, 13.495, 8.137], [5.125, 8.842, 8.305], [3.918, 0.017, 13.466], [11.453, 12.417, 13.913], [3.344, 5.854, 6.657], [1.239, 0.059, 8.088], [5.448, 9.036, 1.58], [12.787, 7.754, 9.031], [12.684, 9.532, 0.49], [0.491, 7.81, 5.866], [13.534, 4.077, 10.078], [14.527, 0.309, 13.423], [5.613, 12.854, 2.889], [6.947, 0.305, 6.066], [14.233, 9.925, 11.805], [7.105, 5.465, 1.979], [11.405, 6.651, 5.811], [3.733, 6.025, 3.058], [5.016, 5.962, 13.623], [7.292, 11.075, 9.612], [0.877, 10.656, 8.229], [11.79, 1.08, 1.549], [1.627, 12.377, 4.917], [6.729, 7.416, 5.126], [8.792, 13.578, 11.379], [4.009, 2.676, 8.259], [2.415, 5.842, 10.714], [1.131, 9.686, 2.81], [4.284, 12.703, 7.799], [10.197, 9.963, 11.864]], "Te": [[11.223, 1.541, 12.175], [10.622, 6.352, 2.017], [12.235, 5.18, 3.937], [0.143, 7.392, 3.327], [10.7, 2.093, 5.584], [2.08, 11.501, 0.274], [5.638, 1.671, 9.92], [14.47, 4.233, 13.782], [8.042, 13.885, 0.646], [2.296, 3.558, 0.298], [9.335, 3.041, 3.263], [14.474, 4.275, 7.723], [10.971, 2.952, 14.515]]}}, "structure_relaxed_by_dft": {"cubic_cell_side_angstrom": 14.697, "positions_angstrom": {"Ge": [[0.777, 4.199, 11.556], [1.695, 9.758, 13.1], [13.887, 10.511, 2.502], [10.671, 0.069, 14.239], [7.506, 8.854, 9.387], [5.275, 6.88, 1.265], [7.75, 9.466, 0.4], [7.918, 1.971, 1.356], [7.227, 13.071, 4.833], [13.278, 13.79, 0.699], [2.034, 12.648, 7.385], [13.428, 6.547, 7.035], [10.698, 6.475, 9.393], [9.447, 0.03, 6.101], [4.686, 0.389, 2.961], [8.742, 11.422, 11.822], [9.185, 7.907, 12.34], [3.101, 7.035, 12.801], [5.025, 4.523, 7.303], [11.963, 13.809, 8.404], [4.643, 7.887, 6.429], [14.119, 0.197, 6.598], [1.851, 13.549, 13.34], [1.974, 14.641, 4.306], [11.242, 8.965, 2.062], [5.11, 10.959, 6.884], [8.418, 5.375, 7.075], [5.737, 5.709, 4.062], [0.158, 11.816, 10.367], [3.2, 2.221, 12.901]], "S": [[6.629, 5.227, 8.619], [5.77, 3.85, 5.275], [7.138, 11.133, 6.031], [8.632, 7.479, 14.474], [1.63, 2.118, 11.318]], "Se": [[9.541, 13.036, 4.395], [9.255, 10.31, 2.027], [2.122, 12.946, 11.063], [2.541, 14.618, 2.014], [1.38, 7.69, 14.279], [3.657, 9.164, 11.896], [0.006, 1.264, 4.58], [5.191, 3.189, 11.965], [5.536, 2.241, 1.766], [10.618, 6.15, 11.76], [9.162, 7.841, 7.954], [10.243, 4.357, 8.613], [3.923, 0.974, 5.145], [12.651, 12.839, 10.477], [12.608, 1.401, 7.951], [7.009, 10.957, 13.42], [12.898, 12.867, 6.414], [8.086, 3.597, 14.259], [7.058, 7.619, 11.318], [12.162, 9.872, 4.04], [3.51, 9.789, 5.56], [14.068, 12.868, 2.72], [9.615, 13.988, 8.369], [5.218, 9.048, 8.504], [3.913, 0.036, 13.532], [11.681, 12.603, 14.123], [3.237, 6.09, 6.881], [1.234, 0.034, 8.132], [5.613, 9.211, 1.456], [12.702, 7.727, 8.944], [12.947, 9.618, 0.507], [0.317, 7.848, 5.828], [13.568, 4.105, 10.115], [0.043, 0.255, 13.89], [5.739, 12.931, 2.991], [7.057, 0.334, 6.142], [14.37, 10.019, 11.847], [7.109, 5.616, 2.156], [11.461, 6.32, 5.723], [3.693, 6.346, 3.0], [5.056, 6.004, 13.763], [7.864, 11.141, 9.598], [0.966, 10.77, 8.372], [12.005, 0.956, 1.385], [1.648, 12.396, 5.062], [6.664, 7.52, 5.306], [9.312, 13.603, 11.623], [3.794, 2.75, 8.311], [2.352, 5.852, 10.865], [1.305, 9.494, 2.901], [4.361, 12.896, 7.923], [10.495, 9.816, 12.016]], "Te": [[11.047, 1.738, 12.274], [10.76, 6.347, 1.958], [12.438, 5.054, 3.745], [0.078, 7.262, 3.319], [10.827, 2.071, 5.209], [2.166, 11.536, 0.217], [5.416, 1.704, 9.935], [14.475, 4.194, 13.94], [8.248, 14.334, 0.358], [2.298, 3.692, 0.209], [8.838, 3.054, 3.596], [14.646, 4.353, 7.836], [10.614, 3.637, 14.197]]}}, "run_times": ["melt and quench on a learned NEP in LAMMPS, and an anneal on PET-MAD-S 1.6, 6 runs (100 atoms): 1,033 to 1,083 s each on 4 vCPUs (AMD EPYC).", "r²SCAN+rVV10 relaxation in VASP, 6 runs (100 atoms): 1,007 to 2,496 s each on 16 vCPUs (AMD EPYC).", "r²SCAN response to a field in VASP, 4 runs (100 atoms): 2,371 to 5,166 s each on 16 vCPUs (AMD EPYC).", "r²SCAN+rVV10 force constants in VASP, 3 runs (100 atoms): 571 to 1,040 s each on 16 vCPUs (AMD EPYC, Intel Xeon).", "r²SCAN+rVV10 elastic constants in VASP, 6 runs (100 atoms): 953 to 1,772 s each on 16 vCPUs (AMD EPYC, Intel Xeon).", "HSE06 levels in VASP, 4 runs (100 atoms): 222 to 298 s each on 16 vCPUs (AMD EPYC, Intel Xeon).", "r²SCAN optical spectrum in VASP, 4 runs (100 atoms): 713 to 818 s each on 16 vCPUs (AMD EPYC)."]}